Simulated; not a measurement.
{"formula": "Na4Fe2(PO4)3", "space_group": "R-3c", "property": "magnetocrystalline anisotropy and orbital moments", "method": {"name": "r²SCAN with spin–orbit coupling, by second variation with a local stand-in for r²SCAN's exchange–correlation kernel in the spins' response", "program": "dft", "known_error": "On insulators with first-row d³ or high-spin d⁵ ions in our tests, it missed the measured anisotropy by up to 0.35 meV per magnetic atom."}, "notes": ["Orbital moments are means over a site's atoms, within atomic spheres, in second variation, and positive where parallel to the atom's spin.", "None of the insulators with first-row d³ or high-spin d⁵ ions that we set against measurement had a measured anisotropy over 0.3 meV per magnetic atom. Where the calculated one was larger, PBE and r²SCAN have differed by as much as a factor of two or three.", "The finest k-mesh has 216 points, with 261 empty bands and a smearing of 0.05 eV.", "The anisotropy is for 0 K, and includes the dipolar energy. We haven't tested the orbital moments against measurements.", "An element's sites are numbered as they come in the structure.", "The remaining notes are on the crystal's structure and ground state.", "In our tests on oxides, the gap in r²SCAN with a U missed measured ones by 0.5 eV on average, and was about as often too wide as too narrow.", "r²SCAN+U can choose the wrong magnetic order, or give one to a crystal that really has none."], "values": {"anisotropy_constant_MJ_per_m3": -0.99, "anisotropy_energy_meV_per_magnetic_atom": -0.75, "easy_plane_at_right_angles_to": "c", "direction_is_clear_of_the_known_error": true, "orbital_moments_μB": {"spins along c": {"Fe": 0.006}, "spins along a": {"Fe": 0.044}}}, "structure": {"cell": {"a": 8.972, "c": 21.062}, "sites": [["Na", "6b", 0, 0, 0], ["Na", "18e", 0.3647, 0, 0.25], ["Fe", "12c", 0, 0, 0.1489], ["P", "18e", 0.7011, 0, 0.25], ["O", "36f", 0.0101, 0.2061, 0.6903], ["O", "36f", 0.016, 0.1873, 0.4172]], "relaxed_in": "r²SCAN+U (U = 2.5 eV on Fe)", "starting_structure": "a measured one from the Crystallography Open Database"}, "ground_state": {"method": "r²SCAN+U", "program": "dft", "energy_above_hull_meV_per_atom": 14, "magnetic_order": "antiferromagnetic"}, "notes_on_the_results": {"notes": ["In the calculated order, spins are parallel out to 4.26 Å, and opposed in all of the Fe–Fe pairs at 5.23 Å and in none at 5.87 Å. The real crystal's pattern can be another.", "Spin–orbit coupling is added to the collinear state by second variation. In r²SCAN the spin moments within atomic spheres are Fe ±3.74, O1 ±0.06, O2 ±0.03 μB. This calculation leaves out the U, so its moments and gap differ from the ground state's. Without spin–orbit coupling, and on a rough k-mesh, the gap is about 0.2 eV.", "The spins lie in the plane at right angles to c. Along c they cost 0.75 meV per magnetic atom more, so K = −0.99 MJ/m³.", "In meV per magnetic atom, the energy along a less that along c is made of −0.78 from spin–orbit coupling in second variation and +0.02 from the dipolar fields of every atom's moment, an anion's too (without a sample's shape). Half the change in each element's spin–orbit energy is Na +0.00, Fe −0.78, P +0.00, O +0.01. That splits what two elements cause together equally between them, and would add up to the first part if second order were exact."]}, "run_times": {"this_property": ["r²SCAN single point with force-theorem magnetic anisotropy, 2 runs (42 atoms, 3×3×3 k-mesh, spin-polarised): 1.7 min and 6.0 min (6×6×6 k-mesh for the non-self-consistent bands) on 16 vCPUs (AMD EPYC).", "pymatgen, Ewald sums of magnetic dipoles: 1 s on 4 vCPUs (AMD EPYC).", "Together these used 2.1 vCPU-hours."]}}